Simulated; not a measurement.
{"series": "Permittivity and gap: perovskite CaTiO₃ with n times 1 Na for Ca and 1 Ta for Ti, with its cations in a quasi-random order, stress-free", "what_changes": "the share", "about": "These values are gathered from the members' own records, and the series may have further members that aren't given here. A pair of members is compared in the methods that have both. The methods disagree on it if two put it in opposite orders, each by more than any stated margin, and it's otherwise too close to tell if one is within that margin. Signs are counted likewise. A percentage is null where the mean size is within the margin. Agreement between methods doesn't show that they're right.", "quantities": [{"quantity": "1000 over the mean static permittivity", "methods_and_checks": [{"for": ["n = 0"], "about": "DFT in VASP at 0 K, in small ordered cells, from structures that the learned potential PET-MAD proposed. Each functional has its own relaxations. A ferroelectric cell's permittivity is that of one frozen domain. So a dopant or strain that makes it more polar can lower it here, and yet raise it at room temperature, by bringing the Curie point nearer. No such permittivity has a check against measurements. Of the checks against measurements that bear on such cells, r²SCAN+rVV10 passed 2 and missed 2, as the members' records say. Undoped CaTiO₃'s permittivity in r²SCAN+rVV10 is about 290 to 590 along its axes, against a measured 170 at room temperature (quoted by Železný and others)."}, {"for": ["n = 1 in 8 formula units, Ca₇NaTi₇TaO₂₄", "n = 2 in 8 formula units, Ca₆Na₂Ti₆Ta₂O₂₄", "n = 4 in 8 formula units, Ca₄Na₄Ti₄Ta₄O₂₄"], "about": "DFT in VASP at 0 K, in small ordered cells, from structures that the learned potential PET-MAD proposed. Each functional has its own relaxations. A ferroelectric cell's permittivity is that of one frozen domain. So a dopant or strain that makes it more polar can lower it here, and yet raise it at room temperature, by bringing the Curie point nearer. No such permittivity has a check against measurements. Of the checks against measurements that bear on such cells, r²SCAN+rVV10 passed 2 and missed 3, as the members' records say. It missed the check of changes with doping and alloying. A doped cell is one arrangement in one shape of cell, either of which can decide the sign of a change. Undoped CaTiO₃'s permittivity in r²SCAN+rVV10 is about 290 to 590 along its axes, against a measured 170 at room temperature (quoted by Železný and others)."}], "members": [{"member": "n = 0", "note": "In PBEsol a direction is too flat to resolve, so the value may be as low as 0. Its own record lists a doubt.", "r²SCAN+rVV10": 2.0, "PBEsol": 0.2, "LDA": 5.2}, {"member": "n = 1 in 8 formula units, Ca₇NaTi₇TaO₂₄", "note": "Its own record lists a doubt.", "LDA": 6.3}, {"member": "n = 2 in 8 formula units, Ca₆Na₂Ti₆Ta₂O₂₄", "note": "As the cell repeats, its added Na and Ta atoms form endless rows of sites under 4 Å apart. Its own record lists a doubt.", "LDA": 9.0}, {"member": "n = 4 in 8 formula units, Ca₄Na₄Ti₄Ta₄O₂₄", "note": "As the cell repeats, its added Na and Ta atoms form an endless network of sites under 4 Å apart. By formal charges, its ions' shifts give a polarisation in µC/cm² of 8.3 in r²SCAN+rVV10, 9.2 in PBEsol and 8.8 in the LDA. Its own record lists a doubt.", "PBEsol": 8.0}]}, {"quantity": "the permittivity between fields of ±1 MV/cm along the most polarisable axis", "methods_and_checks": [{"for": ["n = 0"], "about": "DFT in VASP at 0 K, in small ordered cells, from structures that the learned potential PET-MAD proposed. Each functional has its own relaxations. Of the checks against measurements that bear on such cells, r²SCAN+rVV10 passed none and missed 1, as the members' records say."}, {"for": ["n = 1 in 8 formula units, Ca₇NaTi₇TaO₂₄", "n = 2 in 8 formula units, Ca₆Na₂Ti₆Ta₂O₂₄", "n = 4 in 8 formula units, Ca₄Na₄Ti₄Ta₄O₂₄"], "about": "DFT in VASP at 0 K, in small ordered cells, from structures that the learned potential PET-MAD proposed. Each functional has its own relaxations. Of the checks against measurements that bear on such cells, r²SCAN+rVV10 passed none and missed 1, as the members' records say. A doped cell is one arrangement in one shape of cell, either of which can decide the sign of a change."}], "members": [{"member": "n = 0", "note": "Its own record lists a doubt.", "r²SCAN+rVV10": 191.0, "PBEsol": 208.0, "LDA": 149.0}, {"member": "n = 1 in 8 formula units, Ca₇NaTi₇TaO₂₄", "note": "The field switches it in PBEsol. Its own record lists a doubt.", "LDA": 132.0}, {"member": "n = 2 in 8 formula units, Ca₆Na₂Ti₆Ta₂O₂₄", "note": "As the cell repeats, its added Na and Ta atoms form endless rows of sites under 4 Å apart. Its own record lists a doubt.", "LDA": 100.0}, {"member": "n = 4 in 8 formula units, Ca₄Na₄Ti₄Ta₄O₂₄", "note": "As the cell repeats, its added Na and Ta atoms form an endless network of sites under 4 Å apart. Its own record lists a doubt."}]}, {"quantity": "the gap, in eV", "methods_and_checks": [{"for": ["n = 0"], "about": "DFT in VASP at 0 K, in small ordered cells, from structures that the learned potential PET-MAD proposed. Each functional has its own relaxations, but for the hybrids and any G₀W₀, which are on the r²SCAN+rVV10 structures. Of the checks against measurements that bear on such cells, HSE06 passed 1 and missed none, as the members' records say."}, {"for": ["n = 1 in 8 formula units, Ca₇NaTi₇TaO₂₄", "n = 2 in 8 formula units, Ca₆Na₂Ti₆Ta₂O₂₄", "n = 4 in 8 formula units, Ca₄Na₄Ti₄Ta₄O₂₄"], "about": "DFT in VASP at 0 K, in small ordered cells, from structures that the learned potential PET-MAD proposed. Each functional has its own relaxations, but for the hybrids and any G₀W₀, which are on the r²SCAN+rVV10 structures. Of the checks against measurements that bear on such cells, HSE06 passed 1 and missed none, as the members' records say. A doped cell is one arrangement in one shape of cell, either of which can decide the sign of a change."}], "members": [{"member": "n = 0", "note": "Its own record lists a doubt.", "r²SCAN+rVV10": 2.84, "PBEsol": 2.43, "LDA": 2.42, "HSE06": 3.97, "dielectric-dependent hybrid": 3.86}, {"member": "n = 1 in 8 formula units, Ca₇NaTi₇TaO₂₄", "note": "Its own record lists a doubt.", "r²SCAN+rVV10": 2.88, "PBEsol": 2.5, "LDA": 2.48, "HSE06": 4.05, "dielectric-dependent hybrid": 4.02}, {"member": "n = 2 in 8 formula units, Ca₆Na₂Ti₆Ta₂O₂₄", "note": "As the cell repeats, its added Na and Ta atoms form endless rows of sites under 4 Å apart. Its own record lists a doubt.", "r²SCAN+rVV10": 2.9, "PBEsol": 2.53, "LDA": 2.51, "HSE06": 4.06, "dielectric-dependent hybrid": 4.09}, {"member": "n = 4 in 8 formula units, Ca₄Na₄Ti₄Ta₄O₂₄", "note": "As the cell repeats, its added Na and Ta atoms form an endless network of sites under 4 Å apart. Its own record lists a doubt.", "r²SCAN+rVV10": 2.96, "PBEsol": 2.53, "LDA": 2.56, "HSE06": 4.09, "dielectric-dependent hybrid": 4.19}], "agreement": {"margin": 0.02, "all methods": {"on_each_member's_sign": {"agree": 4, "disagree": 0}, "on_each_pair's_order": {"agree": 4, "disagree": 0, "too_close_to_tell": 2}}, "PBEsol against r²SCAN+rVV10": {"on_each_member's_sign": {"agree": 4, "disagree": 0}, "on_each_pair's_order": {"agree": 4, "disagree": 0, "too_close_to_tell": 2}, "mean_difference": -0.397, "mean_absolute_difference_as_percent_of_the_mean_size": 13.7, "mean_absolute_difference_in_changes_between_members_as_percent_of_their_mean_size": 55.3}, "LDA against r²SCAN+rVV10": {"on_each_member's_sign": {"agree": 4, "disagree": 0}, "on_each_pair's_order": {"agree": 5, "disagree": 0, "too_close_to_tell": 1}, "mean_difference": -0.402, "mean_absolute_difference_as_percent_of_the_mean_size": 13.9, "mean_absolute_difference_in_changes_between_members_as_percent_of_their_mean_size": 23.7}, "HSE06 against r²SCAN+rVV10": {"on_each_member's_sign": {"agree": 4, "disagree": 0}, "on_each_pair's_order": {"agree": 5, "disagree": 0, "too_close_to_tell": 1}, "mean_difference": 1.15, "mean_absolute_difference_as_percent_of_the_mean_size": 39.6, "mean_absolute_difference_in_changes_between_members_as_percent_of_their_mean_size": 39.5}, "dielectric-dependent hybrid against r²SCAN+rVV10": {"on_each_member's_sign": {"agree": 4, "disagree": 0}, "on_each_pair's_order": {"agree": 5, "disagree": 0, "too_close_to_tell": 1}, "mean_difference": 1.15, "mean_absolute_difference_as_percent_of_the_mean_size": 39.6, "mean_absolute_difference_in_changes_between_members_as_percent_of_their_mean_size": 178.9}}}]}